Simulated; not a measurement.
{"formula": "Tb3CuSiS7", "space_group": "P6_3", "property": "band gap under pressure", "method": {"name": "r²SCAN, from cells of slightly less and more volume with the shape and atoms relaxed, at 0 K", "program": "our DFT code", "known_error": "In our tests of r²SCAN on nine mostly stiff crystals without moments, the gap's dE/d ln V was on average 1.0 eV from the measured one and its dE/dP 7 meV per GPa, though a soft crystal's error per GPa can be many times that; none of those tests used our PAW files with 4f in the core."}, "notes": ["With 4f held in the core, the band edges are those of the other electrons, and the real crystal may have a 4f level between them.", "The remaining notes are on the crystal's structure and ground state.", "Tb is calculated as trivalent, with its 4f electrons held in the core, so their moment and levels are left out. Its PAW file is pslibrary's, regenerated with an added f projector that was set by agreement with VASP.", "r²SCAN puts Cu's and Ag's filled d levels too high, so such a compound's gap is typically 0.6 to 1.1 eV too narrow, and can close."], "values": {"gap_slope_with_pressure_meV_per_GPa": -24.0, "gap_slope_with_log_volume_eV": 1.81, "least_direct_gap_slope_with_log_volume_eV": 1.27, "hydrostatic_bulk_modulus_GPa": 75.4}, "structure": {"cell": {"a": 9.91, "c": 5.696}, "sites": [["Tb", "6c", 0.128, 0.3572, 0], ["Cu", "2a", 0, 0, 0.4608], ["Si", "2b", "1/3", "2/3", 0.589], ["S", "2b", "1/3", "2/3", 0.2205], ["S", "6c", 0.0928, 0.256, 0.4751], ["S", "6c", 0.1076, 0.5842, 0.7367]], "relaxed_in": "r²SCAN", "starting_structure": "a calculated one from the Materials Project"}, "ground_state": {"method": "r²SCAN", "program": "our DFT code", "energy_above_hull_meV_per_atom": 0, "band_gap_eV": 2.01, "magnetic_order_without_4f_moments": "none"}, "notes_on_the_results": {"notes": ["With 2% less and more volume (steps of 0.02 in ln V), and the shape and atoms relaxed, the pressure changes by +1.59 and −1.42 GPa, which is a bulk modulus of 75.4 GPa. Each 1% of volume changes a by 0.28% and c by 0.43%.", "The r²SCAN gap changes by −35 meV when squeezed and by +37 meV when stretched, so dE/d ln V is 1.81 eV and dE/dP is −24.0 meV per GPa.", "The least direct gap changes by −24 meV when squeezed and by +27 meV when stretched, so its dE/d ln V is 1.27 eV and its dE/dP is −16.9 meV per GPa."]}, "run_times": {"this_property": ["Our DFT code, r²SCAN relaxation in a fixed cell, 7 runs (24 atoms, 112 k-points): from 19 s (1 step) to 74 s (5 steps) on 16 vCPUs (AMD EPYC), summing to 4.6 min.", "Our DFT code, r²SCAN single point with band energies, 3 runs (24 atoms, 36 k-points, bands at 36 k-points): 17 to 34 s each on 16 vCPUs, summing to 69 s.", "Together these used 92 vCPU-minutes."]}}